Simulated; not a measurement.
{"formula": "YAgTe2", "space_group": "P3m1", "property": "band gap", "method": {"name": "HSE06, without phonons or spin–orbit coupling, but for the values that name the coupling", "program": "dft", "known_error": "In our tests on 80 compounds of Cu or Ag, HSE06 missed the measured gap by 0.35 eV on average, and was usually too narrow."}, "notes": ["HSE06's band edges were sought on its k-mesh, at points where the ground state's bands lie at or near their edges, and where its own levels pointed to a narrower gap. So a place that symmetry doesn't fix is usually taken from those bands, and is only rough.", "The change that spin–orbit coupling makes to the gap is from HSE06 made self-consistent with it.", "Coordinates of k are in the reciprocal axes of the conventional cell."], "values": {"band_gap_eV": 1.72, "gap_type": "indirect", "valence_top_at": "Γ", "conduction_bottom_at": "L", "least_direct_gap_eV": 2.41, "least_direct_gap_at": "near k = (0.16, 0, 0.06)", "band_gap_with_spin_orbit_eV": 1.43, "least_direct_gap_with_spin_orbit_eV": 2.22}, "structure": {"cell": {"a": 4.459, "c": 7.276}, "sites": [["Ag", "1a", 0, 0, 0], ["Y", "1b", "1/3", "2/3", 0.4011], ["Te", "1a", 0, 0, 0.6241], ["Te", "1c", "2/3", "1/3", 0.1536]], "relaxed_in": "r²SCAN+rVV10", "starting_structure": "a calculated one from the Alexandria database"}, "ground_state": {"method": "r²SCAN+rVV10", "program": "dft", "energy_above_hull_meV_per_atom": 31, "band_gap_eV": 1.31, "band_gap_with_spin_orbit_eV": 1.07, "magnetic_order": "none"}, "notes_on_the_results": {"notes": ["The remaining notes are on the crystal's structure and ground state.", "Another structure of this formula, one from the Materials Project in space group P-42_1m, lies 29 meV per atom below the crystal."]}, "run_times": {"this_property": ["HSE06 single point with band energies, 2 runs (4 atoms): 11 s (36 k-points, bands at 2 k-points) and 22 s (144 k-points, bands at 1 k-point) on 16 vCPUs (AMD EPYC).", "HSE06+SOC single point with band energies (4 atoms, 36 k-points, bands at 2 k-points): 59 s on 16 vCPUs (AMD EPYC).", "Together these used 25 vCPU-minutes."]}}